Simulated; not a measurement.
{"formula": "La2PtAg", "space_group": "P2_1/m", "property": "relaxed structure and formation energy", "method": {"name": "r²SCAN", "program": "our DFT code", "known_error": "On alloys and other crystals with few anions or none in our tests, it missed measured formation enthalpies by 0.05 eV per atom and volumes by 1.5% on average. Its competing phases and elements may have used any of our builds. Put on one zero, their energies agreed within 0.13 meV per atom in nine of ten, but about one magnetic run in fifty ended in another state."}, "notes": ["A learned potential took the relaxation's first steps, and DFT finished it. No distortion of lower symmetry was looked for, except any that an order of spins or orbitals brings, so the crystal may be unstable against one.", "The values with spin–orbit coupling rest on a further run, with no atom moved. All the others leave it out. In our tests on six compounds, our DFT code and VASP differed by 0.01 eV per atom on average in the coupling's effect on the formation energy.", "The hull is built from a list of measured and predicted phases of these elements, in the same method. Most of those were relaxed by a learned potential and then loosely by DFT, which in a few left the potential's cell as it was.", "In our tests the cohesive energies of 22 transition metals missed by 0.4 eV per atom on average, and a compound carries its elements' errors in proportion.", "The states at the Fermi level are averaged over about 0.1 eV.", "A label such as La1 counts that element's sites, in the structure's order.", "The formation energy is relative to double hcp La, fcc Pt and fcc Ag."], "caution": "Some of these results are doubtful; see the notes after them.", "structure": {"cell": {"a": 6.016, "b": 4.681, "c": 8.21, "beta": 109.37}, "sites": [["La", "2e", 0.2238, 0.25, 0.1623], ["La", "2e", 0.2377, 0.25, 0.7083], ["Pt", "2e", 0.6914, 0.25, 0.046], ["Ag", "2e", 0.6544, 0.25, 0.5382]], "relaxed_in": "r²SCAN", "before_relaxation": {"source": "a guess, made by putting other elements into another crystal's structure, and relaxing or resizing it with learned potentials", "space_group": "P2_1/m", "cell": {"a": 6.075, "b": 4.597, "c": 8.32, "beta": 110.2}, "sites": [["La", "2e", 0.2297, 0.25, 0.1612], ["La", "2e", 0.2318, 0.25, 0.7058], ["Pt", "2e", 0.6888, 0.25, 0.0456], ["Ag", "2e", 0.6535, 0.25, 0.5408]]}}, "values": {"formation_energy_eV_per_atom": -0.792, "energy_above_hull_meV_per_atom": 0, "cohesive_energy_eV_per_atom": 4.89, "band_gap_eV": 0.0, "states_at_fermi_level_per_eV_per_atom": 0.86, "unenhanced_sommerfeld_coefficient_mJ_per_K2_per_mol_of_atoms": 2.02, "density_g_per_cm3": 8.84, "volume_Å3_per_atom": 27.27, "magnetic_order": "none", "formation_energy_with_spin_orbit_eV_per_atom": -0.78, "band_gap_with_spin_orbit_eV": 0.0, "states_at_fermi_level_with_spin_orbit_per_eV_per_atom": 0.83, "dimensions_of_bonding": 3, "is_polar": false, "nearest_neighbours_Å": {"Ag–Ag": 2.92, "La–Pt": 3.02}, "neighbours": {"La1": "4 Pt (1 at 3.02, 2 at 3.04 and 1 at 3.26 Å), 3 Ag (2 at 3.30 and 1 at 3.31 Å) and 7 La at 3.76 to 4.03 Å", "La2": "3 Pt (2 at 3.03 and 1 at 3.18 Å), 4 Ag (1 at 3.25, 2 at 3.30 and 1 at 3.32 Å) and 5 La (1 at 3.76, 2 at 3.85 and 2 at 4.03 Å)", "Pt": "7 La at 3.02 to 3.26 Å and 2 Pt at 3.19 Å", "Ag": "2 Ag at 2.92 Å (106° apart) and 7 La at 3.25 to 3.32 Å"}, "lowest_mixture_of_other_formulas": [{"formula": "La4Pt3", "space_group": "R-3c", "share_of_atoms": 0.486, "formation_energy_eV_per_atom": -1.126, "structure_is_from": "Alexandria"}, {"formula": "LaAg2", "space_group": "Imma", "share_of_atoms": 0.375, "formation_energy_eV_per_atom": -0.3, "structure_is_from": "the Materials Project"}, {"formula": "La7Pt3", "space_group": "P6_3mc", "share_of_atoms": 0.139, "formation_energy_eV_per_atom": -0.844, "structure_is_from": "the Materials Project"}], "energy_above_that_mixture_meV_per_atom": -15}, "notes_on_the_results": {"notes": ["Learned potentials relaxed some other structures of this formula and put them higher, and DFT didn't calculate them, so one may still be lower. Of those with another symmetry than this one, the nearest is in space group Fm-3m, and is estimated to lie about 90 meV per atom higher.", "The relaxed crystal is itself among the listed phases, one built by analogy with a form of La₂CoAg.", "No lower state came from starting with parallel or opposed spins."]}, "run_times": {"relaxation_and_ground_state": ["The learned potential PET-MAD, first guess at the structure, which DFT may not use (8 atoms): 17 s on 4 vCPUs (AMD EPYC).", "Our DFT code, r²SCAN single point, 15 runs (8 atoms): from 14 s (168 k-points, light settings) to 45 s (150 k-points, spin-polarised, light settings) on 4 vCPUs (AMD EPYC), summing to 7.3 min.", "Our DFT code, r²SCAN single point, 3 runs: from 11 s (8 atoms, 420 k-points) to 22 s (16 atoms, 84 k-points, spin-polarised, light settings) on 16 vCPUs (AMD EPYC), summing to 53 s.", "Our DFT code, r²SCAN relaxation (8 atoms, 200 k-points, 6 steps): 17 s on 16 vCPUs (AMD EPYC).", "Our DFT code, r²SCAN single point with band energies (8 atoms, 210 k-points, bands at 311 k-points): 31 s on 16 vCPUs (AMD EPYC).", "Our DFT code, r²SCAN single point with density of states (8 atoms, 90 k-points, 720-point k-mesh for the density of states): 11 s on 16 vCPUs (AMD EPYC).", "Our DFT code, r²SCAN+SOC single point with density of states (8 atoms, 90 k-points, 720-point k-mesh for the density of states): 47 s on 16 vCPUs (AMD EPYC).", "Together these used 73 vCPU-minutes."]}}